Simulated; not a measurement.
{"formula": "ScIrGa", "space_group": "P-62m", "property": "plasma frequency and Fermi velocity", "method": {"name": "r²SCAN", "program": "The DFT code and BoltzTraP2 26.3.1", "known_error": "In our tests on 28 metals, its plasma frequencies missed the measured ones by 13% in the median and were mostly too high, most of all in the magnets Fe and FeSn, at 1.7 and 2.6 times the measured."}, "notes": ["BoltzTraP2 interpolated the bands from 273 irreducible k-points. The sums over the Fermi surface are at 300 K, without spin–orbit coupling. The plasma frequency is Drude's, unscreened. All electrons are taken to have one mean free path λ, which isn't calculated. Correlations that make electrons heavier are left out."], "caution": "The crystal's structure or ground state is in some doubt; see the notes after the results.", "values": {"plasma_frequency_eV": 3.42, "rms_fermi_velocity_1e5_m_per_s": 3.62, "resistivity_times_mean_free_path_1e-16_ohm_m2": 16.6, "lowest_plasma_frequency_eV": 2.63, "highest_plasma_frequency_eV": 4.62, "resistivity_times_mean_free_path_along_best_axis_1e-16_ohm_m2": 9.39, "resistivity_times_mean_free_path_along_worst_axis_1e-16_ohm_m2": 27.1}, "structure": {"cell": {"a": 6.98, "c": 3.619}, "sites": [["Sc", "3f", 0.4026, 0, 0], ["Ir", "1a", 0, 0, 0], ["Ir", "2d", "1/3", "2/3", 0.5], ["Ga", "3g", 0.7392, 0, 0.5]], "relaxed_in": "r²SCAN", "starting_structure": "a calculated one from the Alexandria database"}, "ground_state": {"method": "r²SCAN", "program": "dft", "energy_above_hull_meV_per_atom": 29, "magnetic_order": "none"}, "notes_on_the_results": {"notes": ["The plasma frequency is 2.63 eV in the ab plane and 4.62 along c, with a root mean square of 3.42. On their own k-mesh, these sums have 0.58 states per eV and atom at the Fermi level.", "The resistivity times λ is 27.1 × 10⁻¹⁶ Ω m² in the ab plane and 9.39 along c, with a harmonic mean of 16.6.", "The remaining notes are on the crystal's structure and ground state.", "Another structure of this formula, one built by analogy with a form of YIrGa, in space group Pnma, lies 20 meV per atom below the crystal."]}, "run_times": {"this_property": ["r²SCAN single point with band energies (9 atoms, 396 k-points, bands at 56 k-points): 18 s on 4 vCPUs (AMD EPYC).", "r²SCAN single point with band energies, 4 runs (9 atoms, 396 k-points): from 10 s (bands at 140 k-points) to 22 s (bands at 320 k-points) on 16 vCPUs (AMD EPYC), summing to 67 s.", "BoltzTraP2, band interpolation and Boltzmann transport, 3 runs (9 atoms, 6 bands): from 4 s (56 irreducible k-points) to 6 s (273 irreducible k-points) on 4 vCPUs (AMD EPYC), summing to 16 s.", "Together these used 20 vCPU-minutes."]}}